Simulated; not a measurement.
{"formula": "K2Te2", "space_group": "P-62m", "property": "refractive index and optical absorption", "method": {"name": "r²SCAN+rVV10 by independent particles, moved to HSE06's gap, without excitons, local fields, phonons or spin–orbit coupling", "program": "dft", "known_error": "In our tests on 54 crystals with direct gaps over 1.2 eV, it missed the refractive index measured below the gap by 3% on average, while Abbe numbers were about a quarter too high, and absorption near the edge was often only half the measured."}, "notes": ["Local fields, which are strong in a molecule or a molecular ion, would lower the index most along its bonds, and can halve the birefringence. If p, d or f levels of Te form a band edge, spin–orbit coupling mixes them, which can brighten a weak or forbidden transition, though not one that parity forbids, and can shrink the spread between polarisations.", "The remaining notes are on the crystal's structure and ground state.", "A real form can lie above another if it is made at high pressure or temperature. DFT can also misrank two forms, as r²SCAN puts rutile above anatase, and hcp Co above bcc.", "With spin–orbit coupling a gap in r²SCAN+rVV10 is usually too narrow, so it needn't be nearer the real one than the gap without."], "caution": "Some of these results are doubtful; see the notes after them.", "structure": {"cell": {"a": 9.464, "c": 6.473}, "sites": [["K", "3f", 0.3198, 0, 0], ["K", "3g", 0.6536, 0, 0.5], ["Te", "2e", 0, 0, 0.284], ["Te", "4h", "1/3", "2/3", 0.2172]], "relaxed_in": "r²SCAN+rVV10", "starting_structure": "a calculated one from the Materials Project"}, "values": {"refractive_index_at_long_wavelengths": 2.16, "electronic_permittivity": 4.65, "refractive_index_at_589_nm": 2.4, "refractive_index_at_589_nm_by_polarisation": {"across c": 1.93, "along c": 3.13}, "birefringence_at_long_wavelengths": 0.784, "birefringence_at_589_nm": 1.203, "abbe_number": null, "onset_of_direct_absorption_at_1_per_μm_eV": 2.98, "onset_above_band_gap_eV": 2.02, "onset_of_direct_absorption_at_10_per_μm_eV": 3.02, "direct_absorption_at_589_nm_per_μm": 0.19, "efficiency_of_an_ideal_solar_cell_0.5_μm_thick_by_direct_absorption_percent": 3.1}, "ground_state": {"method": "r²SCAN+rVV10", "program": "dft", "energy_above_hull_meV_per_atom": 22, "magnetic_order": "none"}, "notes_on_the_results": {"notes": ["Every transition is moved up by 0.51 eV, which makes the least direct gap 1.70 eV, as in HSE06. The band gap in HSE06 is 0.96 eV, and without phonons nothing is absorbed between the two.", "The transition across r²SCAN+rVV10's least direct gap, at A, is weak: its Kane energy 2|p|²/m is 0.05 eV, as a mean over polarisations (0.08 across c and 0.00 along c). That is summed over the 2 transitions within about 0.03 eV of the lowest. The first transition at that point whose mean Kane energy is 1 eV or more lies 1.30 eV higher.", "Direct absorption that is under 1 per μm, but can still matter in a thick piece, begins at the least direct gap of 1.70 eV.", "Some polarisation reaches 1 per μm at 2.97 eV, and at 3.81 eV all of them do, a spread of 0.84 eV. By axis, it is first reached at 3.81 eV across c and 2.97 eV along c.", "Up to 9 eV, the mean ε₂, smoothed by 0.1 eV, has peaks of 12 at 3.2 eV and 7.2 at 6.7 eV.", "Light of 589 nm lies above the direct gap, so the index there is the real part of a complex one, which we haven't tested and which can change fast with the wavelength. The mean index rises by 0.2829 from 656 to 486 nm, for an Abbe number of 4.9, which doesn't count, since the crystal absorbs at or near those wavelengths.", "Sunlight (AM1.5G) offers 50.4 mA/cm² above the band gap of 0.96 eV, of which a film 500 nm thick on a mirror, with no reflection at its front, absorbs 5.5 by direct transitions. With only the radiative loss of a perfect absorber with that gap, a film's efficiency would be 3.1%. With so indirect a gap a real film also absorbs with a phonon's help, as silicon does, and could be far more efficient.", "Spin–orbit coupling, which is left out, narrows the least direct gap by 0.21 eV, and may move the onsets by as much. The absorption at 589 nm could then be much stronger.", "The onsets share the error of HSE06's gap. In our tests on 27 semiconductors to which it gave under 1 eV, HSE06 missed the measured gap by 0.2 eV on average.", "The remaining notes are on the crystal's structure and ground state.", "The crystal lies 22 meV per atom above another structure of this formula, one built by analogy with a form of RbTe, in space group Pbam.", "In r²SCAN+rVV10, a gap as narrow as this crystal's is often half the real one, or less."]}, "run_times": {"this_property": ["HSE06 single point with band energies (12 atoms, 45 k-points, bands at 4 k-points): 52 s on 16 vCPUs (AMD EPYC).", "r²SCAN+rVV10 single point with independent-particle optics (12 atoms, 96 k-points, 159 bands, k·p interpolation between the k-points): 2.5 min on 4 vCPUs (AMD EPYC).", "r²SCAN+rVV10 single point with independent-particle optics (12 atoms, 96 k-points, 1 k-point for the optics, 22 empty bands): 57 s on 4 vCPUs (AMD EPYC).", "Together these used 28 vCPU-minutes."]}}